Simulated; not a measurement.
{"molecule": "Co(iPr-amd)2", "what": "The cross section and rate for the ionisation of bis(N,N'-diisopropylacetamidinato)cobalt by electrons, with its polarisability, in the gas", "formula": "C16H34CoN4", "ligands": {"iPr-amd": "N,N'-diisopropylacetamidinato"}, "about": "Each species is calculated as one molecule in vacuum, in its lowest form found. Molecules are chosen to fill series, and some have never been made.", "series": ["The ions of M(iPr-amd)2, in the gas", "The ions of Co(iPr-amd)X, in the gas", "The ions of CoX2, in the gas", "The ions of CoH₂₋ₙ(iPr-amd)ₙ, in the gas", "The ions of CoF₂₋ₙ(iPr-amd)ₙ, in the gas", "The ions of Co(NH2)₂₋ₙ(iPr-amd)ₙ, in the gas"], "method": {"structure": "The lowest form found of the neutral, a quartet, from starts that the learned potential OrbMol-v2 proposed. It was relaxed in ωB97X-D3(BJ), in PySCF.", "cross_section": "The binary-encounter-Bethe (BEB) model of Kim and Rudd (Phys. Rev. A 50, 3954), a formula with no fitted constant, on the binding and kinetic energies of Hartree–Fock orbitals from PySCF 2.15.1. Those are in def2-TZVP. The level with the largest share (47%) of the orbital that ωB97X-D3(BJ)'s ion lacks is moved to ωB97M-V's vertical ionisation energy, as is any that lies above that, and the others keep Hartree–Fock's energies, which are often too deep. The rates depend strongly on those levels, so they're rougher than the peak. It's the total over all the ions that a collision gives, but leaves out excitation followed by autoionisation. Orbitals of like energies are listed together. Atoms beyond Ne have that basis uncontracted, and SBKJC core potentials, after Huo and Kim (Chem. Phys. Lett. 319, 576). Ionisation from those cores is left out.", "on_G₀W₀'s_levels": "The same sum, on ωB97X-D3(BJ)'s orbitals in that basis, with their binding energies from PySCF's G₀W₀ (density-fitted, by analytic continuation), and with no level moved. Each estimates a band of the photoelectron spectrum, without spin–orbit coupling, though beyond about 20 eV a real band often breaks up into satellites. Levels that DFT puts deeper than 40 eV only keep DFT's energies, and are marked so. A level's make-up is Löwdin's, in the free atoms' orbitals. Each spin has levels of its own, which only roughly stand for the ion's multiplets.", "dipole_and_polarisability": "ωB97M-V without its VV10 term, in PySCF, with all electrons in x2c-TZVPPall and diffuse functions. The polarisability is the electronic part alone, from the dipole in small static fields."}, "checks_against_measurements": ["On 1 measured peak cross section of a transition metal's compound, BEB on Hartree–Fock's levels is off by 0.30 Å² (2.0%), but that is too few to judge. BEB on G₀W₀'s levels is off by 9.7%.", "The rates, and the cross sections away from the peak, aren't checked.", "On 23 measured first photoelectron bands of transition metals' compounds (mostly closed shells), G₀W₀ is off by a mean of 0.25 eV (2.6%) and at most 0.7 eV, which passes the limit of 5% that was set beforehand. Their deeper levels aren't checked.", "On 16 measured polarisabilities (of hydrides, halides, three metallocenes and OsO4), ωB97M-V is off by a mean of 0.31 Å³ (3.6%), which passes the limit of 6% that was set beforehand, as do its trends. It had no case like this one, so this counts as unchecked."], "doubts": ["Some of these results are doubtful; see the notes after them."], "vertical_ionisation_energy_eV": {"ωB97M-V": 6.86, "PBE0-D3(BJ)": 6.43, "r²SCAN-D4": 6.08, "B2GP-PLYP-D3(BJ)": 6.95}, "Hartree–Fock_orbitals_[binding_eV,kinetic_eV,electrons]": [[8.1, 47.4, 3], [8.3, 45.4, 1], [10.2, 68.1, 1], [10.5, 52.7, 1], [10.5, 68.2, 2], [11.5, 43.1, 2], [11.5, 59.3, 1], [11.9, 35.7, 1], [11.9, 37.5, 4], [12.6, 151.8, 1], [12.8, 38.4, 4], [12.9, 57.8, 1], [13.0, 36.2, 1], [13.1, 33.0, 5], [13.3, 31.5, 1], [13.3, 33.3, 3], [13.3, 52.9, 1], [13.6, 35.6, 3], [13.6, 135.8, 1, "moved to the ionisation energy"], [13.7, 49.9, 1], [14.2, 37.6, 1], [14.3, 27.6, 2], [14.3, 30.1, 9], [14.9, 29.2, 4], [15.3, 30.9, 6], [15.5, 27.4, 2], [15.5, 166.4, 1], [16.0, 28.6, 4], [16.2, 50.6, 1], [16.3, 55.9, 1], [16.3, 165.6, 1], [16.4, 28.0, 6], [17.4, 34.2, 2], [17.7, 39.0, 1], [17.7, 100.8, 1], [17.7, 215.9, 1], [18.0, 64.1, 1], [18.0, 72.3, 1], [18.1, 30.5, 2], [18.6, 130.2, 2], [19.1, 41.6, 1], [19.2, 37.3, 3], [20.7, 38.3, 2], [20.8, 42.9, 2], [22.4, 39.9, 4], [25.0, 34.9, 8], [26.7, 37.2, 4], [26.9, 42.7, 4], [28.6, 37.6, 4], [31.3, 46.3, 4], [34.0, 48.4, 4], [75.2, 113.8, 3], [85.4, 116.3, 3], [119.2, 60.0, 1], [127.7, 60.9, 1], [305.6, 435.9, 32], [421.9, 601.8, 8]], "BEB_cross_section_Å²": {"8 eV": 0.0582, "10 eV": 0.784, "12 eV": 1.86, "15 eV": 5.63, "20 eV": 16.1, "30 eV": 32.4, "50 eV": 47.0, "70 eV": 50.7, "100 eV": 50.1, "200 eV": 40.8, "500 eV": 24.4, "1000 eV": 15.0}, "its_peak": {"eV": 80, "Å²": 51.0}, "BEB_rate_coefficient_for_Maxwellian_electrons_m³_per_s": {"kT = 2 eV": {"value": 1.3e-15, "with_the_methods'_highest_and_lowest_ionisation_energies": [1.3e-15, 1.4e-15]}, "kT = 3 eV": {"value": 9.2e-15, "with_the_methods'_highest_and_lowest_ionisation_energies": [9.1e-15, 9.5e-15]}, "kT = 5 eV": {"value": 6e-14, "with_the_methods'_highest_and_lowest_ionisation_energies": [5.9e-14, 6.1e-14]}, "kT = 10 eV": {"value": 3.2e-13, "with_the_methods'_highest_and_lowest_ionisation_energies": [3.2e-13, 3.3e-13]}}, "on_G₀W₀'s_levels": {"G₀W₀_levels_[binding_eV,kinetic_eV,electrons,make-up]": [[7.1, 48.6, 1, "86% N 2p"], [7.2, 57.1, 1, "83% N 2p"], [7.3, 48.9, 1, "85% N 2p"], [7.5, 51.2, 1, "80% N 2p"], [7.9, 132.1, 1, "46% Co 3d, 35% N 2p"], [8.0, 189.6, 1, "87% Co 3d"], [8.4, 110.5, 2, "46% N 2p, 25% Co 3d"], [8.9, 78.0, 1, "54% N 2p"], [9.7, 123.9, 1, "51% Co 3d, 25% N 2p"], [10.1, 101.6, 1, "35% Co 3d, 27% N 2p"], [10.2, 49.5, 2, "48% N 2p"], [10.5, 47.4, 1, "38% N 2p, 31% C 2p"], [10.6, 137.2, 1, "52% Co 3d, 26% C 2p"], [10.9, 38.0, 4, "58% C 2p, 23% N 2p"], [11.0, 160.3, 1, "69% Co 3d"], [11.7, 46.1, 2, "62% C 2p, 28% H 1s"], [11.7, 197.6, 1, "87% Co 3d"], [11.8, 39.8, 2, "59% C 2p, 20% H 1s"], [12.1, 59.3, 1, "48% C 2p, 25% H 1s"], [12.2, 33.2, 6, "58% C 2p, 31% H 1s"], [12.2, 43.6, 4, "53% C 2p, 28% H 1s"], [12.5, 34.3, 2, "50% C 2p, 30% H 1s"], [12.5, 36.8, 3, "45% C 2p, 32% H 1s"], [12.9, 119.1, 1, "49% Co 3d, 21% C 2p"], [13.1, 85.2, 1, "39% C 2p, 31% Co 3d"], [13.2, 53.3, 1, "49% C 2p, 33% H 1s"], [13.4, 28.2, 4, "58% C 2p, 37% H 1s"], [13.4, 31.5, 7, "56% C 2p, 35% H 1s"], [13.8, 38.5, 1, "58% C 2p, 31% H 1s"], [14.0, 30.6, 7, "65% C 2p, 27% H 1s"], [14.4, 28.3, 2, "60% C 2p, 32% H 1s"], [14.4, 38.2, 2, "56% C 2p, 29% H 1s"], [14.9, 28.8, 9, "63% C 2p, 23% H 1s"], [15.1, 28.2, 2, "66% C 2p, 24% H 1s"], [15.1, 36.3, 1, "54% C 2p"], [15.8, 35.2, 3, "59% C 2p"], [16.0, 38.4, 1, "55% C 2p"], [16.4, 31.3, 4, "56% C 2p, 22% N 2p"], [17.1, 35.9, 4, "46% C 2p"], [18.5, 39.8, 4, "31% C 2p, 28% H 1s"], [19.8, 40.8, 4, "30% C 2s, 23% N 2p"], [22.0, 35.8, 8, "48% C 2s, 33% H 1s"], [23.1, 39.5, 5, "41% C 2s, 25% H 1s"], [23.2, 43.4, 3, "37% C 2s, 23% C 2p"], [24.7, 38.7, 4, "59% C 2s"], [26.4, 46.5, 4, "32% N 2s, 32% C 2s"], [28.5, 49.1, 4, "40% N 2s, 35% C 2s"], [66.4, 113.7, 3, "100% Co 3p", "DFT's"], [70.7, 115.5, 3, "100% Co 3p", "DFT's"], [104.6, 59.9, 1, "99% Co 3s", "DFT's"], [108.7, 60.5, 1, "99% Co 3s", "DFT's"], [279.6, 435.5, 32, "99% C 1s", "DFT's"], [391.0, 601.3, 8, "100% N 1s", "DFT's"]], "BEB_cross_section_Å²": {"8 eV": 0.287, "10 eV": 1.43, "12 eV": 3.18, "15 eV": 9.0, "20 eV": 21.9, "30 eV": 40.5, "50 eV": 56.0, "70 eV": 59.5, "100 eV": 58.3, "200 eV": 46.8, "500 eV": 27.9, "1000 eV": 17.0}, "its_peak": {"eV": 76, "Å²": 59.6}, "BEB_rate_coefficient_for_Maxwellian_electrons_m³_per_s": {"kT = 2 eV": 2.1e-15, "kT = 3 eV": 1.4e-14, "kT = 5 eV": 8.3e-14, "kT = 10 eV": 4.1e-13}, "agreement": "Its first level, at 7.14 eV, is 4% above ωB97M-V's vertical ionisation energy. Its peak is 17% above that on Hartree–Fock's levels, and its rate at kT = 3 eV is 53% above theirs."}, "in_ωB97M-V": {"dipole_moment_D": 0.09, "mean_polarisability_Å³": 38.3}, "atoms_in_ωB97X-D3(BJ)_Å": "Co 0.000 0.000 0.000; C 3.165 0.776 -1.551; C 2.359 2.005 -1.134; C 3.027 2.733 0.037; N 1.023 1.568 -0.783; C -0.062 2.332 -0.757; C -0.118 3.774 -1.198; N -1.110 1.671 -0.278; C -2.460 2.191 -0.207; C -3.142 1.598 1.026; C -3.239 1.855 -1.484; H 3.216 0.059 -0.715; H 4.193 1.048 -1.839; H 2.683 0.268 -2.400; H 2.323 2.694 -2.000; H 4.053 3.049 -0.215; H 2.454 3.628 0.327; H 3.073 2.065 0.913; H -0.299 4.422 -0.326; H 0.816 4.092 -1.677; H -0.947 3.930 -1.903; H -2.441 3.292 -0.090; H -4.179 1.956 1.124; H -3.159 0.498 0.950; H -2.588 1.863 1.940; H -3.272 0.761 -1.620; H -4.274 2.232 -1.439; H -2.751 2.287 -2.372; C 0.189 -0.122 3.664; C 0.749 -1.336 2.923; C 2.280 -1.374 3.005; N 0.312 -1.273 1.544; C 0.048 -2.325 0.778; C 0.060 -3.747 1.285; N -0.236 -1.961 -0.466; C -0.686 -2.841 -1.525; C -2.182 -3.150 -1.388; C -0.382 -2.168 -2.863; H 0.500 -0.116 4.721; H 0.551 0.805 3.189; H -0.911 -0.115 3.619; H 0.351 -2.246 3.410; H 2.683 -2.253 2.478; H 2.699 -0.474 2.526; H 2.629 -1.408 4.051; H -0.760 -3.892 2.005; H -0.061 -4.472 0.471; H 1.003 -3.960 1.809; H -0.128 -3.797 -1.494; H -2.536 -3.801 -2.204; H -2.758 -2.211 -1.415; H -2.398 -3.649 -0.430; H -0.914 -1.205 -2.927; H 0.696 -1.964 -2.956; H -0.697 -2.798 -3.710", "notes_on_the_results": {"doubts": ["The lowest state of Co(iPr-amd)2⁺ at the neutral's structure differs from the neutral's by more than one electron's orbital, so a spectrum's first strong band may be another's."]}, "run_times": ["ωB97X-D3(BJ) relaxations of a neutral species, with its vibrations, and its single points in four functionals and with spin–orbit coupling, and its ions at that structure, its Hartree–Fock orbitals and its dipole in small fields, in PySCF (55 atoms): 22,081 s on 32 vCPUs (Intel Xeon).", "ωB97X-D3(BJ) single points of a neutral and its cation, with the neutral's Hartree–Fock orbitals and G0W0 levels, in PySCF (55 atoms): 8,898 s on 60 vCPUs (AMD EPYC)."]}